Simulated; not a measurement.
{"title": "an adsorbed CoCl taking Cl from the terrace, and leaving as CoCl₂, on Co(0001) with 6 Cl on the cell's terrace", "sort": "a metal adatom's uptake of a ligand, and its desorption", "process": "chemical etching, by neutral molecules or atoms in a vacuum, with no ions, light or solvent", "equation": "*CoCl + *Cl → CoCl₂(g)", "notation": "A star marks an atom or group that is bound to the metal, and (g) one molecule in the gas. The adatom is written with every ligand that touches it, whether or not that also touches the terrace.", "surface": "Co(0001), with one Co adatom as *CoCl, and 6 further Cl on the terrace in each cell (7.1 per nm²). A learned potential relaxed 252 arrangements, and DFT 3 of the lowest that have just those ligands on the adatom, a further Cl near it and a whole terrace. The lowest that kept those ligands and the terrace in DFT is used, and another form may be lower.", "series": [{"series": "A metal's adatom takes a ligand from the terrace and desorbs (the element that it takes: Cl; the atoms of that element that it already has: 1; its other ligands, which are O atoms: 0; the atoms of that element on the cell's terrace: 6)", "what_changes": "the metal and its face", "here": "Co on Co(0001)"}, {"series": "A metal's adatom takes a ligand from the terrace and desorbs (the metal and its face: Co on Co(0001); the element that it takes: Cl; its other ligands, which are O atoms: 0; the atoms of that element on the cell's terrace: 6)", "what_changes": "the atoms of that element that it already has", "here": 1}, {"series": "A metal's adatom takes a ligand from the terrace and desorbs (the metal and its face: Co on Co(0001); the element that it takes: Cl; the atoms of that element that it already has: 1; its other ligands, which are O atoms: 0)", "what_changes": "the atoms of that element on the cell's terrace", "here": 6}], "method": {"slab": "The slab was cut from the bulk crystal, with 4 atomic layers. The lowest 2 are held at the bulk's places. For this record DFT relaxed all but the 32 held atoms of the slab's 72 (Co₆₅Cl₇), in a periodic cell of 9.85 by 9.85 Å at 120° (0.84 nm²) that is 22.5 Å high.", "dft": "Plane-wave PAW DFT, with a cutoff of 510 eV (around which the plane waves fade out), a 3×3 mesh of k-points shifted from Γ by 0.5 and 0.5 of a step, Gaussian smearing of 0.2 eV and a dipole correction. Each gas is one molecule in a box, at the same cutoff. Structures were converged on r²SCAN+rVV10's own forces, to 0.03 eV/Å unless a doubt says otherwise, by our optimiser, in which a learned potential only chooses the next point. Each energy is then a single point with a search for lower electronic states, magnetic ones included. That search keeps the metal's magnetic order.", "search": "Paths were searched with the potential PET-OMat (PET-OMat-S 1.0, learned from PBE with spin), with D3(BJ) added. From 8 choices of reacting atoms it relaxed 507 poses with the bonds half made, tried to climb from 45 of them to saddles, and drove the bonds from 40 other starts, and found 48 paths, repeats included. The choices were of these sorts: with Cl pulled along the terrace; with Cl pulled off the terrace. 2 of the lowest paths were then tried in DFT. The record gives the lowest, preferring those without side reactions. Each saddle has a negative curvature in DFT, and was followed down on both sides. A lower path, or another reaction altogether, may exist. Beside those counts, a second search from 67 new starts, with another learned potential, offered DFT one further path. The path that is given came from it.", "zero_point_terms": "They are harmonic, from the vibrations of 14 atoms at and around the reacting bonds, with all the others held.", "warnings": "The optimiser's points go through the program's interface for dynamics, which can warn of a trajectory's energy whenever the search jumps to an unrelated structure. A real change of electronic state at a given structure shows against its single point, and is then listed as a doubt."}, "known_errors": ["This sort of step hasn't been checked against measurements. In a related check of 14 measured bonds of H, O, Cl and I atoms to metals, r²SCAN+rVV10 overbound by a mean 12% (28% in the four with a halogen), where RPBE erred by 5%.", "In 25 such steps whose site and path were searched again, from other seeds and harder, the barrier moved by a mean 0.09 eV (16%). It fell by 0.1 to 0.2 eV in four, and rose by 0.1 to 0.5 eV in six. ", "Energies are electronic ones, extrapolated to no smearing, with no zero-point, thermal or entropy terms and no spin–orbit coupling. They hold for this slab and coverage, and the slab's size wasn't varied for this case.", "The adatom stands for one that a step edge, an ion or earlier etching has supplied, and the cost of making it isn't included. Real metals often etch through a thicker reacted layer, or as dimers and trimers, which weren't calculated."], "doubts": ["The leaving molecule has an open shell, for which semilocal DFT without spin–orbit coupling is less sure. That bears only on the energies to the gas."], "reacting_bonds": {"mechanism_searched": "The adatom binds one more Cl, which may also stay bound to the terrace. The path ends at the adsorbed CoCl₂, if that has a minimum, and the desorption is then given only as an energy.", "bonds_to_form": ["Co65–Cl68"], "bonds_free_to_break_or_stay": ["Co54–Cl68", "Co49–Cl68", "Co53–Cl68"]}, "outcome": "One saddle was found on the path. The step's largest rise is from the surface before the step to the products apart. The path's end is barely a minimum, and would hardly last. At the path's end the new ligand is on 3 terrace atoms.", "values": [{"quantity": "barrier", "definition": "The energy of the saddle less that of the surface before the step.", "eV": {"r²SCAN+rVV10": 0.05, "rev-vdW-DF2": 0.09, "RPBE": 0.1}, "agreement": "The slab's 2 methods with dispersion span 0.04 eV.", "zero_point_term_to_add_eV": {"r²SCAN+rVV10": -0.01}}, {"quantity": "reverse barrier", "definition": "The energy of the saddle less that of the path's end.", "eV": {"r²SCAN+rVV10": 0.0, "rev-vdW-DF2": 0.0, "RPBE": 0.0}, "agreement": "The slab's 2 methods with dispersion span 0.00 eV.", "zero_point_term_to_add_eV": {"r²SCAN+rVV10": 0.0}}, {"quantity": "largest rise", "definition": "Each method's own largest rise from one state to a later one, between the reactants and the products, among the states that it calculated. In r²SCAN+rVV10 it's from the surface before the step to the products apart.", "eV": {"r²SCAN+rVV10": 2.36, "rev-vdW-DF2": 2.11, "RPBE": 0.7}, "agreement": "The slab's 2 methods with dispersion span 0.25 eV, or 11% of r²SCAN+rVV10's value.", "zero_point_term_to_add_eV": {"r²SCAN+rVV10": -0.03}}, {"quantity": "reaction energy", "definition": "The energy of the products apart less that of the surface before the step. It's negative where the step releases energy. The surface after is the lowest of 3 relaxed forms.", "eV": {"r²SCAN+rVV10": 2.36, "rev-vdW-DF2": 2.11, "RPBE": 0.7}, "agreement": "The slab's 2 methods with dispersion agree on the sign, and span 0.25 eV, or 11% of r²SCAN+rVV10's value. RPBE, without dispersion, has the same sign as r²SCAN+rVV10.", "zero_point_term_to_add_eV": {"r²SCAN+rVV10": -0.03}}, {"quantity": "reaction energy before anything leaves", "definition": "The energy of the path's end less that of the surface before the step. The path's end may not be the adsorbed product's lowest form.", "eV": {"r²SCAN+rVV10": 0.05, "rev-vdW-DF2": 0.09, "RPBE": 0.1}, "zero_point_term_to_add_eV": {"r²SCAN+rVV10": 0.0}}, {"quantity": "desorption energy of what leaves", "definition": "The energy of the products apart less that of the path's end. It includes the surface's relaxation afterwards, and no barrier to it was searched for. The path's end may not be the adsorbed product's lowest form.", "eV": {"r²SCAN+rVV10": 2.31, "rev-vdW-DF2": 2.02, "RPBE": 0.6}, "agreement": "The slab's 2 methods with dispersion agree on the sign, and span 0.29 eV, or 13% of r²SCAN+rVV10's value. RPBE, without dispersion, has the same sign as r²SCAN+rVV10.", "zero_point_term_to_add_eV": {"r²SCAN+rVV10": -0.02}}, {"quantity": "reaction energy to the lowest adsorbed product found", "definition": "The energy of the lowest adsorbed product of a separate search, to which no path was calculated, less that of the surface before the step. In it the adatom is on 4 terrace atoms, and has Cl at 2.18 Å (on 1 terrace atom) and Cl at 2.18 Å (on 1 terrace atom).", "eV": {"r²SCAN+rVV10": -0.14, "rev-vdW-DF2": -0.5, "RPBE": -0.21}}, {"quantity": "desorption energy from the lowest adsorbed product found", "definition": "The energy of the products apart less that of this adsorbed product. No barrier to it was searched for.", "eV": {"r²SCAN+rVV10": 2.5, "rev-vdW-DF2": 2.6, "RPBE": 0.91}, "agreement": "The slab's 2 methods with dispersion agree on the sign, and span 0.10 eV, or 4% of r²SCAN+rVV10's value. RPBE, without dispersion, has the same sign as r²SCAN+rVV10."}], "rate_constants": {"about": "log₁₀ of rates in s⁻¹ over one saddle at one site, by harmonic transition-state theory. Each takes its method's energies, and r²SCAN+rVV10's quantum vibrations of the atoms that the zero-point terms cover, with those under 50 cm⁻¹ raised to that. The spread is that of the methods with dispersion. It isn't the whole error, since tunnelling, other paths, anharmonic motion and the other atoms' entropy are left out. None is given where a barrier is too low for the theory, or from a molecule that the method binds by under 3kT. They haven't been checked against measurements, and aren't rates of growth or etching.", "tables": [{"of": "From the surface before the step over the saddle. The products lie above this saddle, so the whole step can be far slower.", "rates": [{"celsius": 25, "log10_per_second": {"r²SCAN+rVV10": 11.4, "rev-vdW-DF2": 10.9, "RPBE": 10.7}, "spread_in_decades": 0.5}, {"celsius": 250, "log10_per_second": {"r²SCAN+rVV10": 11.8, "rev-vdW-DF2": 11.5, "RPBE": 11.4}, "spread_in_decades": 0.3}, {"celsius": 600, "log10_per_second": {"r²SCAN+rVV10": 12.0, "rev-vdW-DF2": 11.8, "RPBE": 11.8}, "spread_in_decades": 0.2}]}]}, "notes": ["In the surface after the step the other adsorbed Cl atoms are in the lowest arrangement that was relaxed for this record, so the energies to the gas include their rearranging."], "states": {"about": "All of these are r²SCAN+rVV10's, unless a key names another method. An atom's number is its place in the cell, and a bonded neighbour is any atom within about 1.3 times the sum of the covalent radii, which at a saddle can be a mere contact. Energies count from the surface before the step, with any arriving gas far away. An imaginary wavenumber is from DFT's curvature along a direction that the optimiser's model gave, so its size is a lower limit. Atoms' moments are Hirshfeld's. Where a molecule has no bound empty level, its LUMO is a state of its box. A d band's centre is taken from 10 eV below the Fermi level to 5 eV above. The dipole is the whole cell's, and is positive where its positive end is on top.", "in_order": [{"state": "the surface before the step", "is": "a minimum", "energy_eV": 0.0, "lengths_Å": {"Co65–Cl68": 3.29, "Co54–Cl68": 2.34, "Co49–Cl68": 2.43, "Co53–Cl68": 2.3}, "bonded_neighbours_Å": {"Co49": "Cl71 2.43, Cl68 2.43, Cl72 2.55, 9 Co at 2.51 to 2.68", "Co53": "Cl68 2.30, 9 Co at 2.35 to 2.54", "Co54": "Cl68 2.34, 10 Co at 2.42 to 2.58", "Co65": "Cl66 2.09, Co59 2.25, Co55 2.27, Co54 2.50, Co60 2.77", "Cl68": "Co53 2.30, Co54 2.34, Co49 2.43"}, "bader_charges_e": {"Co49": 0.4, "Co53": 0.16, "Co54": 0.13, "Co65": 0.53, "Cl68": -0.53}, "moments_muB": {"cell": 119.71, "Co49": 1.98, "Co53": 1.86, "Co54": 1.83, "Co65": 2.26, "Cl68": 0.11}, "work_function_eV": 5.88, "d_band_centres_from_the_fermi_level_eV": {"Co49": -1.91, "Co53": -2.0, "Co54": -1.97, "Co65": -2.07}, "cell's_moment_by_method_muB": {"r²SCAN+rVV10": 119.7, "rev-vdW-DF2": 109.7, "RPBE": 110.8}, "dipole_e_Å": -0.33}, {"state": "the path's start", "is": "a minimum", "energy_eV": 0.0, "lengths_Å": {"Co65–Cl68": 3.28, "Co54–Cl68": 2.33, "Co49–Cl68": 2.43, "Co53–Cl68": 2.3}}, {"state": "the saddle", "is": "a saddle", "energy_eV": 0.05, "lengths_Å": {"Co65–Cl68": 2.67, "Co54–Cl68": 2.39, "Co49–Cl68": 2.49, "Co53–Cl68": 2.35}, "angles_deg": {"Co54–Cl68–Co65": 54, "Co49–Cl68–Co65": 104, "Co53–Cl68–Co65": 110}, "imaginary_wavenumber_per_cm": 35, "bonded_neighbours_Å": {"Co49": "Cl71 2.43, Cl68 2.49, Cl72 2.51, 9 Co at 2.50 to 2.72", "Co53": "9 Co at 2.35 to 2.53, Cl68 2.35", "Co54": "10 Co at 2.30 to 2.52, Cl68 2.39", "Co65": "Cl66 2.10, Co59 2.29, Co54 2.30, Co55 2.37", "Cl68": "Co53 2.35, Co54 2.39, Co49 2.49"}, "bader_charges_e": {"Co49": 0.4, "Co53": 0.14, "Co54": 0.04, "Co65": 0.6, "Cl68": -0.54}, "moments_muB": {"cell": 119.8, "Co49": 1.97, "Co53": 1.86, "Co54": 1.78, "Co65": 2.28, "Cl68": 0.12}, "work_function_eV": 5.8, "dipole_e_Å": -0.3}, {"state": "the path's end", "is": "a minimum", "energy_eV": 0.05, "lengths_Å": {"Co65–Cl68": 2.55, "Co54–Cl68": 2.41, "Co49–Cl68": 2.53, "Co53–Cl68": 2.39}, "bonded_neighbours_Å": {"Co49": "Cl71 2.43, Cl72 2.51, Cl68 2.53, 9 Co at 2.51 to 2.72", "Co53": "9 Co at 2.35 to 2.53, Cl68 2.39", "Co54": "10 Co at 2.30 to 2.51, Cl68 2.41", "Co65": "Cl66 2.10, Cl68 2.55, Co54 2.30, Co59 2.31, Co55 2.41", "Cl68": "Co53 2.39, Co54 2.41, Co49 2.53, Co65 2.55"}, "bader_charges_e": {"Co49": 0.39, "Co53": 0.14, "Co54": 0.03, "Co65": 0.62, "Cl68": -0.54}, "moments_muB": {"cell": 119.8, "Co49": 1.97, "Co53": 1.87, "Co54": 1.78, "Co65": 2.28, "Cl68": 0.12}, "work_function_eV": 5.76, "dipole_e_Å": -0.28, "other_bonds_since_the_reactants": "Co60–Co65 parted"}, {"state": "the surface after the step", "is": "a minimum", "bonded_neighbours_Å": {"Co49": "Cl71 2.40, Cl69 2.44, 9 Co at 2.44 to 2.54", "Co53": "Cl69 2.31, 9 Co at 2.38 to 2.50", "Co54": "Cl69 2.31, 9 Co at 2.40 to 2.53"}, "bader_charges_e": {"Co49": 0.27, "Co53": 0.17, "Co54": 0.16}, "moments_muB": {"cell": 116.25, "Co49": 1.86, "Co53": 1.83, "Co54": 1.83}, "work_function_eV": 5.15, "cell's_moment_by_method_muB": {"r²SCAN+rVV10": 116.3, "rev-vdW-DF2": 106.9, "RPBE": 108.0}, "dipole_e_Å": 0.01}, {"state": "the leaving gas", "is": "a molecule of CoCl₂", "lengths_Å": {"Co65–Cl68": 2.06}, "bonded_neighbours_Å": {"Co65": "Cl66 2.06, Cl68 2.06", "Cl68": "Co65 2.06"}, "bader_charges_e": {"Co65": 1.06, "Cl68": -0.53}, "moments_muB": {"molecule": 3.0, "Co65": 2.58, "Cl66": 0.21, "Cl68": 0.21}, "homo_lumo_gap_eV": {"r²SCAN+rVV10": 1.79}}]}, "structures": {"about": "Positions in Å of the reacting groups and the atoms that hold them, with the vacuum along +z. The minima and saddles are r²SCAN+rVV10's. The slab is periodic in its plane, so two bonded atoms may be printed a cell apart.", "the path's start": "Co49 1.20 0.72 12.40; Co53 3.70 0.74 11.99; Co54 2.49 2.93 12.11; Co55 1.22 4.98 11.88; Co59 3.73 5.01 11.87; Co60 2.50 7.06 12.13; Co65 2.51 4.82 13.75; Cl66 2.60 5.12 15.82; Cl68 2.86 1.57 13.96", "the saddle": "Co49 1.20 0.70 12.41; Co53 3.69 0.72 11.98; Co54 2.47 2.83 11.97; Co55 1.25 4.97 11.94; Co59 3.70 5.02 11.92; Co60 2.50 7.10 12.05; Co65 2.58 4.27 13.77; Cl66 2.51 4.98 15.75; Cl68 2.88 1.62 13.99", "the path's end": "Co49 1.20 0.70 12.40; Co53 3.70 0.73 11.97; Co54 2.46 2.83 11.95; Co55 1.26 4.96 11.97; Co59 3.70 5.02 11.92; Co60 2.51 7.10 12.04; Co65 2.63 4.19 13.79; Cl66 2.54 5.05 15.71; Cl68 2.89 1.67 14.01"}, "run_times": ["search for an adatom's site with the learned potential PET-OMat and D3(BJ), 2 runs (72 atoms): 218 to 299 s each on 16 vCPUs (AMD EPYC, Intel Xeon).", "r²SCAN+rVV10 relaxation, with the learned potential PET-OMat choosing the steps, 10 runs (69 to 72 atoms): 352 to 1,289 s each on 16 vCPUs (AMD EPYC, Intel Xeon).", "r²SCAN+rVV10 single point, with a search for lower electronic states, 13 runs (69 to 72 atoms): 268 to 2,088 s each on 16 vCPUs (AMD EPYC, Intel Xeon).", "r²SCAN+rVV10 relaxations of a molecule in the DFT code, from several shapes and spins (3 atoms): 1,033 s on 8 vCPUs (AMD EPYC).", "starts for a second search with the learned potential PET-OMat and D3(BJ), 2 runs (72 atoms): 90 to 138 s each on 8 vCPUs (AMD EPYC, Intel Xeon).", "searches for saddles and their ends with a learned potential, and not DFT, 2 runs (72 atoms): 17 to 26 s each on one shared H100.", "single points on a second search's paths with the learned potential PET-OMat and D3(BJ), 2 runs (72 atoms): 23 to 34 s each on 4 vCPUs (AMD EPYC, Intel Xeon).", "search for the step's paths with the learned potential PET-OMat and D3(BJ), 2 runs (72 atoms): 638 to 938 s each on 16 vCPUs (AMD EPYC, Intel Xeon).", "r²SCAN+rVV10 search for saddles and their ends in the DFT code, with the learned potential PET-OMat choosing the steps (72 atoms): 6,706 s on 16 vCPUs (AMD EPYC).", "relaxations with the learned potential PET-OMat and D3(BJ) (69 atoms): 273 s on 8 vCPUs (AMD EPYC).", "r²SCAN+rVV10 relaxation of a molecule in the DFT code, with the learned potential PET-MAD choosing the steps, 2 runs (3 atoms): 68 to 81 s each on 8 vCPUs (AMD EPYC).", "r²SCAN+rVV10 single point of a molecule in the DFT code, with a search for lower electronic states, 2 runs (3 atoms): 24 to 38 s each on 8 vCPUs (AMD EPYC).", "rev-vdW-DF2 single point of a molecule in the DFT code, with a search for lower electronic states (3 atoms): 25 s on 8 vCPUs (AMD EPYC).", "RPBE single point of a molecule in the DFT code, with a search for lower electronic states (3 atoms): 16 s on 8 vCPUs (AMD EPYC).", "rev-vdW-DF2 single point, with a search for lower electronic states, 2 runs (72 atoms): 140 to 215 s each on 16 vCPUs (AMD EPYC).", "RPBE single point, with a search for lower electronic states, 2 runs (72 atoms): 134 to 179 s each on 16 vCPUs (AMD EPYC).", "rev-vdW-DF2 single points on 3 structures in the DFT code, with a search for lower electronic states (72 atoms): 723 s on 16 vCPUs (AMD EPYC).", "RPBE single points on 3 structures in the DFT code, with a search for lower electronic states (72 atoms): 708 s on 16 vCPUs (AMD EPYC).", "r²SCAN+rVV10 force constants by finite differences in the DFT code, 4 runs (69 to 72 atoms): 3,188 to 4,135 s each on 16 vCPUs (AMD EPYC, Intel Xeon).", "r²SCAN+rVV10 force constants by finite differences in the DFT code (3 atoms): 119 s on 8 vCPUs (Intel Xeon)."]}